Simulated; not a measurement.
{"material": "LaSe on β-Ga₂O₃(001)", "family": "contacts to zinc oxide and gallium oxide", "design": {"semiconductor": "beta-Ga2O3", "face": "(001)", "contact": "LaSe"}, "name": "LaSe on β-Ga₂O₃(001)", "semiconductor": "beta-Ga2O3", "semiconductor_face": "(001)", "contact": "LaSe", "contact_structure": "relaxed from COD 1539378", "contact_space_group": "Fm-3m", "spin": "none, so any magnetic order is left out", "terminating_element": null, "segregated_element": null, "method": "Periodic cells of alternating semiconductor and contact, each with two interfaces and its own orientation of the contact, which takes the strain. The learned potential PET-MAD chose each cell's endings and arrangement. The DFT code then relaxed all but the semiconductor's middle in r²SCAN (PAW, 480 eV). A barrier joins r²SCAN's Fermi level to the bulk's HSE06 band edges through the electrostatic potential in that middle. It and the interface energy are means of the cell's two interfaces. The interface energy is against the bulk semiconductor and the strained contact, whose strain energy is the learned potential's, at the chemical potentials given, which are in the middle of any range that is left free, and against the pure element for any added atoms. That with no reservoir has each cell at the potentials that favour it least, of those that the two crystals allow. A relaxation has settled once its forces are under 0.12 eV/Å and the next step promises under 0.03 eV, or once they are under 0.35 eV/Å and two steps have gained under 0.03 eV.", "check_against_measurements": {"summary": "This method failed its comparison with measurements on such contacts. Against published electron barriers of 28 contacts on ZnO and β-Ga₂O₃, it was 0.57 eV off (root mean square), and 0.28 eV too low on average. The difference between two contacts was 0.75 eV off, which is worse than the 0.25 eV of predicting none, as it makes barriers vary with the metal far more than measured ones do. Compounds and interface energies are unchecked. That comparison came before the search was made to favour stoichiometric faces, and a rerun of most of its cases was still worse than predicting none. The calculated gaps of ZnO and β-Ga₂O₃ are only 2.50 and 4.19 eV, against a measured 3.35 (as quoted in Allen's thesis, University of Canterbury, 2008) and 4.88 (as quoted by Mock et al., Physical Review B 96, 245205, 2017), so hole barriers are probably too low. So these values are this method's, and aren't known to be a real contact's.", "properties": {}}, "notes": ["every interface is clean and at 0 K; the search lets the outer 3 to 4 Å of each crystal mix, which for a reactive metal can take up most or all of the contact, as that may be only 11 Å thick", "the search is short and can miss the lowest arrangement, and the barriers have no image lowering or band bending", "the k-mesh is shifted to leave out the zone's centre, so states at a band's very edge aren't sampled; a negative barrier means that the Fermi level lies in the band, and its size is rough", "in choosing the cells, any more or less O than a stoichiometric face has was priced at whichever end of the semiconductor's range of chemical potentials favours it least"], "caution": "Some of these results are doubtful; see the notes after them.", "electron_barrier_eV": 0.13, "hole_barrier_eV": 4.05, "hse06_band_gap_eV": 4.19, "interface_energy_J_per_m2": -1.51, "interface_energy_with_no_reservoir_J_per_m2": 0.15, "values_are": "means over the cells", "cells_without_a_result": 0, "barrier_standard_error_eV": 0.35, "barrier_standard_error_is": "from the difference between a cell's two interfaces", "chemical_potentials_against_the_elements_eV": {"Ga": -2.61, "O": -1.74, "La": -2.26, "Se": -2.26}, "cells": [{"contact_face": "(100)", "contact_strains_percent": [0.4, -0.5], "area_angstrom2": 74.5, "formula": "Ga65La21O104Se20", "electron_barrier_eV": -0.1, "hole_barrier_eV": 4.28, "interface_energy_J_per_m2": -1.41, "k_mesh": [4, 2, 1], "largest_force_eV_per_angstrom": 0.061, "relaxation_settled": true, "thickest_mixed_layer_angstrom": 0.0, "contact_atoms": 41, "contact_atoms_over_3.6_angstrom_from_the_semiconductors": 24, "structure_from_the_learned_potential": {"lattice_angstrom": [[-6.077, 0.0, 0.0], [0.0, -12.256, 0.0], [-1.338, 1.842, 40.664]], "species": ["Se", "Se", "Se", "Se", "La", "La", "La", "La", "Ga", "O", "O", "O", "O", "O", "O", "O", "O", "Ga", "Ga", "O", "Ga", "O", "O", "Ga", "O", "Ga", "Ga", "Ga", "Ga", "O", "O", "O", "O", "O", "O", "O", "O", "Ga", "Ga", "Ga", "Ga", "O", "O", "O", "O", "Ga", "Ga", "Ga", "Ga", "O", "O", "O", "O", "O", "O", "O", "O", "Ga", "Ga", "Ga", "Ga", "O", "O", "O", "O", "Ga", "Ga", "Ga", "Ga", "O", "O", "O", "O", "O", "O", "O", "O", "Ga", "Ga", "Ga", "Ga", "O", "O", "O", "O", "Ga", "Ga", "Ga", "Ga", "O", "O", "O", "O", "O", "O", "O", "O", "Ga", "Ga", "Ga", "Ga", "O", "O", "O", "O", "Ga", "Ga", "Ga", "Ga", "O", "O", "O", "O", "O", "O", "O", "O", "Ga", "Ga", "Ga", "Ga", "O", "O", "O", "O", "Ga", "Ga", "Ga", "Ga", "O", "O", "O", "O", "O", "O", "O", "O", "Ga", "Ga", "Ga", "Ga", "O", "O", "O", "O", "Ga", "Ga", "Ga", "Ga", "O", "O", "O", "O", "O", "O", "O", "O", "Ga", "Ga", "Ga", "Ga", "O", "O", "O", "O", "Ga", "Ga", "Ga", "Ga", "O", "O", "O", "O", "O", "O", "O", "O", "La", "La", "La", "La", "La", "Se", "Se", "Se", "Se", "La", "La", "La", "La", "Se", "Se", "Se", "Se", "La", "La", "La", "La", "Se", "Se", "Se", "Se", "La", "La", "La", "La", "Se", "Se", "Se", "Se"], "cartesian_positions_angstrom": [[-5.266, -0.872, -14.282], [-2.242, -4.166, -14.191], [-5.546, -6.556, -14.147], [-2.539, -10.272, -13.97], [-2.736, -7.057, -12.94], [-5.057, -3.589, -12.938], [-2.039, -1.021, -12.824], [-5.373, -10.686, -12.462], [-5.81, -7.266, -11.949], [-3.456, -2.36, -11.813], [-0.434, -2.372, -11.79], [-1.188, -8.377, -11.776], [-4.42, -8.461, -11.728], [-1.388, -12.073, -10.864], [-4.486, -11.979, -10.854], [-3.099, -6.078, -10.832], [-0.012, -5.936, -10.765], [-3.182, -2.838, -10.081], [-0.196, -2.827, -10.043], [-4.72, -3.842, -10.006], [-1.398, -8.96, -10.02], [-5.939, -9.969, -9.999], [-2.894, -9.958, -9.908], [-4.388, -8.965, -9.898], [-1.687, -3.852, -9.81], [-2.947, -11.869, -9.648], [-1.606, -5.728, -9.576], [-6.016, -11.902, -9.539], [-4.565, -5.688, -9.515], [-3.031, -1.429, -8.898], [-1.515, -7.563, -8.849], [-6.064, -1.461, -8.844], [-4.572, -7.548, -8.809], [-1.493, -11.654, -8.173], [-4.544, -11.648, -8.168], [-0.016, -5.515, -8.147], [-3.07, -5.529, -8.139], [-4.535, -1.26, -7.408], [-1.503, -1.256, -7.392], [-0.019, -7.375, -7.386], [-3.056, -7.386, -7.36], [-0.019, -9.324, -7.23], [-4.535, -3.192, -7.221], [-3.064, -9.321, -7.2], [-1.5, -3.175, -7.155], [-1.538, -10.321, -6.828], [-6.058, -4.177, -6.815], [-4.582, -10.33, -6.816], [-3.018, -4.168, -6.811], [-4.578, -7.041, -6.263], [-3.026, -0.911, -6.281], [-1.534, -7.042, -6.27], [0.021, -0.91, -6.276], [-4.562, -10.765, -5.058], [-3.037, -4.645, -5.059], [-1.522, -10.761, -5.066], [0.005, -4.64, -5.058], [-4.557, -7.505, -4.484], [-3.038, -1.377, -4.484], [-1.519, -7.505, -4.484], [0.0, -1.377, -4.484], [-4.557, -2.371, -4.196], [-3.038, -8.498, -4.196], [-1.519, -2.371, -4.196], [0.0, -8.498, -4.196], [-4.557, -4.28, -3.866], [-3.038, -10.408, -3.866], [-1.519, -4.28, -3.866], [0.0, -10.408, -3.866], [-4.557, -6.171, -3.178], [-3.038, -0.043, -3.178], [-1.519, -6.171, -3.178], [0.0, -0.043, -3.178], [-4.557, -10.242, -2.462], [-3.038, -4.115, -2.462], [-1.519, -10.242, -2.462], [0.0, -4.115, -2.462], [-4.557, -12.133, -1.775], [-3.038, -6.005, -1.775], [-1.519, -12.133, -1.775], [0.0, -6.005, -1.775], [-4.557, -1.787, -1.445], [-3.038, -7.915, -1.445], [-1.519, -1.787, -1.445], [0.0, -7.915, -1.445], [-4.557, -8.908, -1.156], [-3.038, -2.78, -1.156], [-1.519, -8.908, -1.156], [0.0, -2.78, -1.156], [-4.557, -5.652, -0.616], [-3.038, -11.78, -0.616], [-1.519, -5.652, -0.616], [0.0, -11.78, -0.616], [-4.557, -9.376, 0.616], [-3.038, -3.248, 0.616], [-1.519, -9.376, 0.616], [0.0, -3.248, 0.616], [-4.557, -6.119, 1.156], [-3.038, -12.247, 1.156], [-1.519, -6.119, 1.156], [0.0, -12.247, 1.156], [-4.557, -0.985, 1.445], [-3.038, -7.113, 1.445], [-1.519, -0.985, 1.445], [0.0, -7.113, 1.445], [-4.557, -2.894, 1.775], [-3.038, -9.022, 1.775], [-1.519, -2.894, 1.775], [0.0, -9.022, 1.775], [-4.557, -4.785, 2.462], [-3.038, -10.913, 2.462], [-1.519, -4.785, 2.462], [0.0, -10.913, 2.462], [-4.557, -8.857, 3.178], [-3.038, -2.729, 3.178], [-1.519, -8.857, 3.178], [0.0, -2.729, 3.178], [-4.557, -10.747, 3.866], [-3.038, -4.619, 3.866], [-1.519, -10.747, 3.866], [0.0, -4.619, 3.866], [-4.557, -0.401, 4.196], [-3.038, -6.529, 4.196], [-1.519, -0.401, 4.196], [0.0, -6.529, 4.196], [-4.557, -7.522, 4.484], [-3.038, -1.394, 4.484], [-1.519, -7.522, 4.484], [0.0, -1.394, 4.484], [-4.555, -4.273, 5.048], [-3.043, -10.366, 5.042], [-1.517, -4.262, 5.055], [0.001, -10.38, 5.062], [-4.554, -7.968, 6.288], [-3.044, -1.86, 6.264], [-1.501, -7.98, 6.288], [-0.015, -1.862, 6.258], [-4.54, -4.757, 6.798], [-1.51, -4.734, 6.809], [-3.052, -10.832, 6.796], [-0.011, -10.832, 6.832], [-1.539, -11.838, 7.121], [-3.017, -5.74, 7.164], [-4.563, -11.834, 7.178], [-6.07, -5.722, 7.204], [-4.563, -1.509, 7.36], [-1.536, -1.5, 7.372], [-3.022, -7.649, 7.4], [0.007, -7.642, 7.427], [-4.57, -3.382, 8.064], [-1.537, -3.385, 8.134], [-3.038, -9.498, 8.13], [-6.054, -9.492, 8.181], [-0.008, -1.322, 8.788], [-3.045, -1.37, 8.864], [-4.563, -7.447, 8.916], [-1.524, -7.503, 8.95], [-6.076, -3.191, 9.318], [-4.491, -9.291, 9.522], [-1.5, -9.354, 9.65], [-3.077, -3.165, 9.691], [-1.411, -11.25, 9.762], [-3.156, -5.083, 9.841], [-0.129, -5.105, 9.916], [-4.502, -11.226, 9.902], [-2.932, -12.21, 10.0], [-6.014, -0.031, 10.072], [-1.686, -6.1, 10.113], [-4.642, -6.104, 10.157], [-4.704, -3.016, 10.692], [-3.02, -9.2, 10.848], [-1.542, -2.883, 10.876], [-5.968, -9.099, 10.924], [-5.871, -0.312, 11.867], [-2.931, -0.148, 11.847], [-1.752, -6.208, 11.984], [-4.871, -6.218, 12.012], [-0.027, -4.061, 12.164], [-4.338, -10.69, 12.384], [-0.545, -7.974, 12.832], [-1.438, -1.067, 13.112], [-3.367, -5.683, 13.774], [-3.895, -2.711, 14.238], [-3.726, -8.453, 14.428], [-0.8, -10.762, 14.388], [-0.488, -5.552, 14.753], [-3.736, -8.397, 17.392], [-0.674, -5.301, 17.576], [-3.768, -2.291, 17.19], [-0.711, -11.38, 17.259], [-3.694, -5.351, 17.421], [-0.736, -2.199, 17.288], [-3.752, -11.471, 17.372], [-0.696, -8.356, 17.539], [-0.702, -8.369, 20.554], [-3.735, -5.311, 20.52], [-0.698, -2.252, 20.397], [-3.736, -11.447, 20.433], [-0.698, -5.312, 20.582], [-3.737, -2.246, 20.396], [-0.698, -11.44, 20.403], [-3.741, -8.386, 20.56], [-3.766, -8.405, 23.776], [-0.714, -5.32, 23.554], [-3.718, -2.264, 23.587], [-0.686, -11.458, 23.51], [-3.758, -5.343, 23.63], [-0.673, -2.25, 23.472], [-3.714, -11.459, 23.491], [-0.729, -8.367, 23.614]]}, "structure_relaxed_in_r2scan": {"lattice_angstrom": [[-6.077, 0.0, 0.0], [0.0, -12.256, 0.0], [-1.365, 1.808, 40.541]], "species": ["Se", "Se", "Se", "Se", "La", "La", "La", "La", "Ga", "O", "O", "O", "O", "O", "O", "O", "O", "Ga", "Ga", "O", "Ga", "O", "O", "Ga", "O", "Ga", "Ga", "Ga", "Ga", "O", "O", "O", "O", "O", "O", "O", "O", "Ga", "Ga", "Ga", "Ga", "O", "O", "O", "O", "Ga", "Ga", "Ga", "Ga", "O", "O", "O", "O", "O", "O", "O", "O", "Ga", "Ga", "Ga", "Ga", "O", "O", "O", "O", "Ga", "Ga", "Ga", "Ga", "O", "O", "O", "O", "O", "O", "O", "O", "Ga", "Ga", "Ga", "Ga", "O", "O", "O", "O", "Ga", "Ga", "Ga", "Ga", "O", "O", "O", "O", "O", "O", "O", "O", "Ga", "Ga", "Ga", "Ga", "O", "O", "O", "O", "Ga", "Ga", "Ga", "Ga", "O", "O", "O", "O", "O", "O", "O", "O", "Ga", "Ga", "Ga", "Ga", "O", "O", "O", "O", "Ga", "Ga", "Ga", "Ga", "O", "O", "O", "O", "O", "O", "O", "O", "Ga", "Ga", "Ga", "Ga", "O", "O", "O", "O", "Ga", "Ga", "Ga", "Ga", "O", "O", "O", "O", "O", "O", "O", "O", "Ga", "Ga", "Ga", "Ga", "O", "O", "O", "O", "Ga", "Ga", "Ga", "Ga", "O", "O", "O", "O", "O", "O", "O", "O", "La", "La", "La", "La", "La", "Se", "Se", "Se", "Se", "La", "La", "La", "La", "Se", "Se", "Se", "Se", "La", "La", "La", "La", "Se", "Se", "Se", "Se", "La", "La", "La", "La", "Se", "Se", "Se", "Se"], "cartesian_positions_angstrom": [[-5.229, -0.779, -14.257], [-2.222, -4.143, -14.11], [-5.557, -6.495, -14.102], [-2.482, -10.287, -13.865], [-2.706, -7.096, -13.062], [-5.086, -3.497, -13.152], [-2.046, -1.066, -12.914], [-5.385, -10.645, -12.526], [-5.794, -7.215, -11.941], [-3.493, -2.33, -11.812], [-0.416, -2.4, -11.808], [-1.195, -8.307, -11.75], [-4.428, -8.445, -11.719], [-1.427, -12.113, -10.841], [-4.53, -11.93, -10.833], [-3.078, -6.098, -10.791], [0.01, -5.959, -10.676], [-3.153, -2.843, -10.12], [-0.148, -2.839, -10.079], [-4.681, -3.833, -9.899], [-1.431, -8.936, -10.034], [-5.979, -9.947, -9.972], [-2.912, -9.946, -9.855], [-4.416, -8.966, -9.914], [-1.655, -3.839, -9.78], [-2.967, -11.873, -9.69], [-1.604, -5.725, -9.591], [-6.042, -11.9, -9.568], [-4.53, -5.69, -9.518], [-3.043, -1.433, -8.889], [-1.518, -7.568, -8.806], [-6.068, -1.467, -8.842], [-4.559, -7.568, -8.773], [-1.495, -11.658, -8.157], [-4.566, -11.651, -8.148], [-0.005, -5.523, -8.104], [-3.062, -5.53, -8.109], [-4.542, -1.253, -7.43], [-1.511, -1.255, -7.42], [-0.015, -7.367, -7.389], [-3.048, -7.39, -7.37], [-0.015, -9.317, -7.162], [-4.539, -3.176, -7.137], [-3.058, -9.322, -7.127], [-1.505, -3.167, -7.099], [-1.533, -10.329, -6.831], [-6.061, -4.175, -6.816], [-4.579, -10.335, -6.817], [-3.021, -4.168, -6.813], [-4.569, -7.042, -6.245], [-3.03, -0.912, -6.271], [-1.532, -7.04, -6.25], [0.012, -0.915, -6.266], [-4.562, -10.759, -5.035], [-3.036, -4.631, -5.036], [-1.52, -10.754, -5.043], [0.004, -4.626, -5.035], [-4.557, -7.505, -4.484], [-3.038, -1.377, -4.484], [-1.519, -7.505, -4.484], [0.0, -1.377, -4.484], [-4.557, -2.371, -4.196], [-3.038, -8.498, -4.196], [-1.519, -2.371, -4.196], [0.0, -8.498, -4.196], [-4.557, -4.28, -3.866], [-3.038, -10.408, -3.866], [-1.519, -4.28, -3.866], [0.0, -10.408, -3.866], [-4.557, -6.171, -3.178], [-3.038, -0.043, -3.178], [-1.519, -6.171, -3.178], [0.0, -0.043, -3.178], [-4.557, -10.242, -2.462], [-3.038, -4.115, -2.462], [-1.519, -10.242, -2.462], [0.0, -4.115, -2.462], [-4.557, -12.133, -1.775], [-3.038, -6.005, -1.775], [-1.519, -12.133, -1.775], [0.0, -6.005, -1.775], [-4.557, -1.787, -1.445], [-3.038, -7.915, -1.445], [-1.519, -1.787, -1.445], [0.0, -7.915, -1.445], [-4.557, -8.908, -1.156], [-3.038, -2.78, -1.156], [-1.519, -8.908, -1.156], [0.0, -2.78, -1.156], [-4.557, -5.652, -0.616], [-3.038, -11.78, -0.616], [-1.519, -5.652, -0.616], [0.0, -11.78, -0.616], [-4.557, -9.376, 0.616], [-3.038, -3.248, 0.616], [-1.519, -9.376, 0.616], [0.0, -3.248, 0.616], [-4.557, -6.119, 1.156], [-3.038, -12.247, 1.156], [-1.519, -6.119, 1.156], [0.0, -12.247, 1.156], [-4.557, -0.985, 1.445], [-3.038, -7.113, 1.445], [-1.519, -0.985, 1.445], [0.0, -7.113, 1.445], [-4.557, -2.894, 1.775], [-3.038, -9.022, 1.775], [-1.519, -2.894, 1.775], [0.0, -9.022, 1.775], [-4.557, -4.785, 2.462], [-3.038, -10.913, 2.462], [-1.519, -4.785, 2.462], [0.0, -10.913, 2.462], [-4.557, -8.857, 3.178], [-3.038, -2.729, 3.178], [-1.519, -8.857, 3.178], [0.0, -2.729, 3.178], [-4.557, -10.747, 3.866], [-3.038, -4.619, 3.866], [-1.519, -10.747, 3.866], [0.0, -4.619, 3.866], [-4.557, -0.401, 4.196], [-3.038, -6.529, 4.196], [-1.519, -0.401, 4.196], [0.0, -6.529, 4.196], [-4.557, -7.522, 4.484], [-3.038, -1.394, 4.484], [-1.519, -7.522, 4.484], [0.0, -1.394, 4.484], [-4.556, -4.286, 5.03], [-3.043, -10.386, 5.028], [-1.518, -4.277, 5.033], [0.001, -10.398, 5.047], [-4.556, -7.973, 6.277], [-3.046, -1.852, 6.251], [-1.505, -7.989, 6.276], [-0.015, -1.852, 6.243], [-4.546, -4.764, 6.801], [-1.515, -4.746, 6.805], [-3.054, -10.833, 6.807], [-0.012, -10.837, 6.84], [-1.539, -11.844, 7.081], [-3.023, -5.757, 7.104], [-4.564, -11.843, 7.136], [-6.076, -5.745, 7.144], [-4.564, -1.518, 7.376], [-1.536, -1.504, 7.382], [-3.024, -7.666, 7.427], [0.004, -7.659, 7.445], [-4.589, -3.384, 8.035], [-1.525, -3.384, 8.08], [-3.052, -9.509, 8.122], [-6.048, -9.503, 8.172], [-0.005, -1.318, 8.765], [-3.04, -1.366, 8.843], [-4.555, -7.452, 8.907], [-1.528, -7.512, 8.929], [-6.096, -3.194, 9.333], [-4.498, -9.305, 9.558], [-1.486, -9.365, 9.701], [-3.07, -3.178, 9.691], [-1.411, -11.272, 9.756], [-3.129, -5.098, 9.778], [-0.099, -5.128, 9.868], [-4.499, -11.253, 9.924], [-2.928, -12.24, 10.044], [-6.017, -0.054, 10.099], [-1.658, -6.105, 10.122], [-4.61, -6.102, 10.172], [-4.687, -3.01, 10.645], [-3.031, -9.218, 10.826], [-1.487, -2.91, 10.752], [-5.981, -9.082, 10.897], [-5.869, -0.354, 11.878], [-2.881, -0.19, 11.872], [-1.711, -6.195, 11.966], [-4.821, -6.153, 12.011], [-0.009, -4.078, 12.167], [-4.31, -10.754, 12.456], [-0.522, -7.932, 12.904], [-1.382, -1.037, 13.269], [-3.384, -5.644, 13.945], [-3.952, -2.672, 14.147], [-3.752, -8.449, 14.379], [-0.833, -10.695, 14.331], [-0.483, -5.497, 14.723], [-3.741, -8.394, 17.471], [-0.662, -5.299, 17.617], [-3.79, -2.293, 17.266], [-0.72, -11.355, 17.344], [-3.687, -5.347, 17.293], [-0.75, -2.184, 17.201], [-3.763, -11.469, 17.287], [-0.698, -8.341, 17.466], [-0.708, -8.353, 20.506], [-3.738, -5.313, 20.484], [-0.704, -2.254, 20.389], [-3.737, -11.444, 20.41], [-0.703, -5.303, 20.54], [-3.741, -2.244, 20.35], [-0.701, -11.434, 20.343], [-3.744, -8.383, 20.534], [-3.766, -8.4, 23.618], [-0.728, -5.308, 23.424], [-3.711, -2.272, 23.447], [-0.678, -11.434, 23.344], [-3.772, -5.339, 23.693], [-0.668, -2.226, 23.526], [-3.71, -11.459, 23.526], [-0.727, -8.358, 23.61]]}}, {"contact_face": "(110)", "contact_strains_percent": [5.5, 0.4], "area_angstrom2": 55.9, "formula": "Ga49La13O77Se12", "electron_barrier_eV": 0.03, "hole_barrier_eV": 4.16, "interface_energy_J_per_m2": -1.02, "rough_electron_barriers_at_the_semiconductors_upper_and_lower_faces_from_the_field_in_its_middle_eV": [0.36, -0.3], "k_mesh": [4, 4, 1], "largest_force_eV_per_angstrom": 0.077, "relaxation_settled": true, "thickest_mixed_layer_angstrom": 1.2, "contact_atoms": 25, "contact_atoms_over_3.6_angstrom_from_the_semiconductors": 13, "structure_from_the_learned_potential": {"lattice_angstrom": [[4.557, 6.128, 0.0], [-4.557, 6.128, 0.0], [1.611, 1.819, 37.698]], "species": ["Se", "Se", "La", "La", "O", "O", "Se", "La", "La", "Ga", "O", "O", "O", "O", "Ga", "Ga", "Ga", "O", "O", "O", "Ga", "Ga", "Ga", "O", "O", "O", "O", "O", "O", "Ga", "Ga", "Ga", "O", "O", "O", "Ga", "Ga", "Ga", "O", "O", "O", "O", "O", "O", "Ga", "Ga", "Ga", "O", "O", "O", "Ga", "Ga", "Ga", "O", "O", "O", "O", "O", "O", "Ga", "Ga", "Ga", "O", "O", "O", "Ga", "Ga", "Ga", "O", "O", "O", "O", "O", "O", "Ga", "Ga", "Ga", "O", "O", "O", "Ga", "Ga", "Ga", "O", "O", "O", "O", "O", "O", "Ga", "Ga", "Ga", "O", "O", "O", "Ga", "Ga", "Ga", "O", "O", "O", "O", "O", "O", "Ga", "Ga", "Ga", "O", "O", "O", "Ga", "Ga", "Ga", "O", "O", "O", "O", "O", "O", "Ga", "Ga", "Ga", "O", "O", "Ga", "O", "Ga", "Ga", "O", "O", "O", "O", "O", "La", "La", "Se", "La", "Se", "Se", "La", "Se", "La", "Se", "La", "Se", "La", "Se", "La", "Se", "La", "Se"], "cartesian_positions_angstrom": [[-3.504, 6.563, -15.082], [0.729, 6.759, -14.98], [1.149, 3.69, -14.806], [0.348, 9.721, -14.292], [3.011, 5.113, -13.804], [-1.719, 8.665, -13.524], [-1.412, 3.556, -12.811], [-1.272, 6.582, -12.515], [-0.428, 0.648, -12.416], [2.592, 4.045, -12.252], [-0.071, 10.181, -11.89], [-3.048, 6.373, -10.913], [-0.03, 6.243, -10.715], [3.028, 6.235, -10.635], [-1.515, 3.388, -10.252], [1.524, 3.417, -10.205], [0.035, 9.512, -10.155], [0.002, 2.335, -10.105], [1.54, 8.48, -10.026], [-1.488, 8.455, -10.0], [1.484, 6.564, -9.546], [-1.518, 6.594, -9.446], [0.004, 0.462, -9.403], [-1.554, 4.683, -8.926], [0.034, 10.822, -8.848], [1.498, 4.676, -8.828], [-3.031, 6.762, -8.152], [-0.003, 6.746, -8.126], [3.042, 6.749, -8.114], [0.015, 4.838, -7.425], [3.028, 4.852, -7.407], [-3.043, 4.812, -7.414], [-0.007, 2.915, -7.223], [-1.514, 9.058, -7.188], [1.514, 9.038, -7.19], [3.035, 8.079, -6.793], [-0.003, 8.074, -6.793], [-3.038, 8.102, -6.799], [-1.518, 5.172, -6.305], [0.004, 11.324, -6.285], [1.516, 5.195, -6.275], [3.039, 7.612, -5.046], [-0.003, 7.602, -5.047], [-3.039, 7.609, -5.058], [-1.519, 4.751, -4.484], [0.0, 10.878, -4.484], [1.519, 4.751, -4.484], [-1.519, 9.885, -4.196], [0.0, 3.757, -4.196], [1.519, 9.885, -4.196], [-1.519, 7.976, -3.866], [0.0, 1.848, -3.866], [1.519, 7.976, -3.866], [-1.519, 6.085, -3.178], [0.0, 12.213, -3.178], [1.519, 6.085, -3.178], [3.038, 8.141, -2.462], [0.0, 8.141, -2.462], [-3.038, 8.141, -2.462], [3.038, 6.251, -1.775], [0.0, 6.251, -1.775], [-3.038, 6.251, -1.775], [3.038, 4.341, -1.445], [0.0, 4.341, -1.445], [-3.038, 4.341, -1.445], [-1.519, 3.348, -1.156], [0.0, 9.476, -1.156], [1.519, 3.348, -1.156], [-1.519, 6.604, -0.616], [0.0, 0.476, -0.616], [1.519, 6.604, -0.616], [-1.519, 2.88, 0.616], [0.0, 9.008, 0.616], [1.519, 2.88, 0.616], [-1.519, 6.136, 1.156], [0.0, 0.008, 1.156], [1.519, 6.136, 1.156], [3.038, 5.143, 1.445], [0.0, 5.143, 1.445], [-3.038, 5.143, 1.445], [-1.519, 9.361, 1.775], [0.0, 3.233, 1.775], [1.519, 9.361, 1.775], [-1.519, 7.471, 2.462], [0.0, 1.343, 2.462], [1.519, 7.471, 2.462], [-1.519, 3.399, 3.178], [0.0, 9.527, 3.178], [1.519, 3.399, 3.178], [3.038, 7.636, 3.866], [0.0, 7.636, 3.866], [-3.038, 7.636, 3.866], [3.038, 5.727, 4.196], [0.0, 5.727, 4.196], [-3.038, 5.727, 4.196], [-1.519, 4.734, 4.484], [0.0, 10.861, 4.484], [1.519, 4.734, 4.484], [-1.517, 7.995, 5.042], [0.002, 1.868, 5.044], [1.515, 8.025, 5.02], [-1.514, 4.299, 6.287], [-0.002, 10.429, 6.286], [1.52, 4.265, 6.26], [1.514, 7.557, 6.77], [-1.514, 7.501, 6.792], [-0.002, 1.399, 6.808], [3.021, 6.558, 7.105], [0.015, 6.539, 7.151], [-3.037, 6.547, 7.184], [3.022, 4.656, 7.396], [-3.031, 4.637, 7.43], [0.015, 4.611, 7.416], [1.504, 8.878, 8.088], [-1.541, 8.855, 8.106], [0.03, 2.738, 8.114], [1.548, 4.797, 8.818], [-0.033, 10.94, 8.887], [-1.517, 4.767, 8.915], [-0.016, 9.084, 9.382], [1.52, 2.778, 9.458], [-1.482, 2.928, 9.631], [3.144, 7.151, 9.81], [-0.06, 7.174, 9.856], [1.56, 6.258, 9.923], [-3.054, 7.035, 10.025], [-1.518, 6.063, 10.236], [-0.019, 12.18, 10.316], [1.469, 9.223, 10.693], [0.088, 3.265, 10.708], [-1.567, 9.224, 10.793], [1.456, 6.102, 11.773], [-1.261, 5.864, 12.074], [0.279, 8.089, 12.231], [1.426, 3.996, 12.332], [-0.218, 11.469, 12.618], [-2.281, 5.403, 13.93], [2.524, 8.575, 14.499], [-1.956, 8.355, 14.609], [0.317, 8.432, 16.526], [0.328, 11.495, 16.594], [0.214, 2.277, 16.454], [0.212, 5.346, 16.456], [-1.954, 5.363, 18.654], [-2.087, 8.427, 18.605], [2.511, 5.365, 18.547], [2.603, 8.424, 18.616], [0.271, 8.395, 20.583], [0.274, 11.493, 20.686], [0.216, 2.309, 20.785], [0.316, 5.349, 20.804]]}, "structure_relaxed_in_r2scan": {"lattice_angstrom": [[4.557, 6.128, 0.0], [-4.557, 6.128, 0.0], [1.627, 1.783, 37.615]], "species": ["Se", "Se", "La", "La", "O", "O", "Se", "La", "La", "Ga", "O", "O", "O", "O", "Ga", "Ga", "Ga", "O", "O", "O", "Ga", "Ga", "Ga", "O", "O", "O", "O", "O", "O", "Ga", "Ga", "Ga", "O", "O", "O", "Ga", "Ga", "Ga", "O", "O", "O", "O", "O", "O", "Ga", "Ga", "Ga", "O", "O", "O", "Ga", "Ga", "Ga", "O", "O", "O", "O", "O", "O", "Ga", "Ga", "Ga", "O", "O", "O", "Ga", "Ga", "Ga", "O", "O", "O", "O", "O", "O", "Ga", "Ga", "Ga", "O", "O", "O", "Ga", "Ga", "Ga", "O", "O", "O", "O", "O", "O", "Ga", "Ga", "Ga", "O", "O", "O", "Ga", "Ga", "Ga", "O", "O", "O", "O", "O", "O", "Ga", "Ga", "Ga", "O", "O", "O", "Ga", "Ga", "Ga", "O", "O", "O", "O", "O", "O", "Ga", "Ga", "Ga", "O", "O", "Ga", "O", "Ga", "Ga", "O", "O", "O", "O", "O", "La", "La", "Se", "La", "Se", "Se", "La", "Se", "La", "Se", "La", "Se", "La", "Se", "La", "Se", "La", "Se"], "cartesian_positions_angstrom": [[-3.519, 6.553, -15.032], [0.757, 6.776, -14.89], [1.094, 3.665, -14.948], [0.337, 9.727, -14.34], [2.962, 5.091, -13.688], [-1.772, 8.658, -13.504], [-1.398, 3.552, -12.774], [-1.288, 6.58, -12.601], [-0.522, 0.65, -12.494], [2.614, 3.962, -12.227], [-0.056, 10.092, -11.869], [-3.055, 6.399, -10.848], [-0.045, 6.285, -10.712], [3.034, 6.228, -10.615], [-1.508, 3.401, -10.266], [1.539, 3.414, -10.2], [0.052, 9.492, -10.133], [0.008, 2.364, -10.026], [1.564, 8.485, -9.94], [-1.48, 8.483, -9.865], [1.481, 6.569, -9.561], [-1.535, 6.596, -9.48], [0.025, 0.461, -9.447], [-1.549, 4.692, -8.897], [0.038, 10.823, -8.823], [1.499, 4.686, -8.808], [-3.034, 6.762, -8.122], [-0.003, 6.745, -8.104], [3.06, 6.748, -8.093], [0.012, 4.856, -7.432], [3.034, 4.87, -7.415], [-3.039, 4.831, -7.422], [-0.003, 2.939, -7.154], [-1.514, 9.081, -7.11], [1.517, 9.058, -7.124], [3.039, 8.082, -6.801], [-0.002, 8.078, -6.798], [-3.036, 8.104, -6.802], [-1.518, 5.184, -6.282], [0.008, 11.33, -6.264], [1.517, 5.208, -6.257], [3.04, 7.629, -5.028], [-0.002, 7.619, -5.027], [-3.038, 7.625, -5.036], [-1.519, 4.751, -4.484], [0.0, 10.878, -4.484], [1.519, 4.751, -4.484], [-1.519, 9.885, -4.196], [0.0, 3.757, -4.196], [1.519, 9.885, -4.196], [-1.519, 7.976, -3.866], [0.0, 1.848, -3.866], [1.519, 7.976, -3.866], [-1.519, 6.085, -3.178], [0.0, 12.213, -3.178], [1.519, 6.085, -3.178], [3.038, 8.141, -2.462], [0.0, 8.141, -2.462], [-3.038, 8.141, -2.462], [3.038, 6.251, -1.775], [0.0, 6.251, -1.775], [-3.038, 6.251, -1.775], [3.038, 4.341, -1.445], [0.0, 4.341, -1.445], [-3.038, 4.341, -1.445], [-1.519, 3.348, -1.156], [0.0, 9.476, -1.156], [1.519, 3.348, -1.156], [-1.519, 6.604, -0.616], [0.0, 0.476, -0.616], [1.519, 6.604, -0.616], [-1.519, 2.88, 0.616], [0.0, 9.008, 0.616], [1.519, 2.88, 0.616], [-1.519, 6.136, 1.156], [0.0, 0.008, 1.156], [1.519, 6.136, 1.156], [3.038, 5.143, 1.445], [0.0, 5.143, 1.445], [-3.038, 5.143, 1.445], [-1.519, 9.361, 1.775], [0.0, 3.233, 1.775], [1.519, 9.361, 1.775], [-1.519, 7.471, 2.462], [0.0, 1.343, 2.462], [1.519, 7.471, 2.462], [-1.519, 3.399, 3.178], [0.0, 9.527, 3.178], [1.519, 3.399, 3.178], [3.038, 7.636, 3.866], [0.0, 7.636, 3.866], [-3.038, 7.636, 3.866], [3.038, 5.727, 4.196], [0.0, 5.727, 4.196], [-3.038, 5.727, 4.196], [-1.519, 4.734, 4.484], [0.0, 10.861, 4.484], [1.519, 4.734, 4.484], [-1.518, 7.977, 5.026], [0.002, 1.853, 5.027], [1.515, 8.007, 5.004], [-1.515, 4.294, 6.276], [-0.004, 10.418, 6.264], [1.519, 4.261, 6.244], [1.51, 7.548, 6.773], [-1.518, 7.492, 6.796], [-0.004, 1.39, 6.812], [3.02, 6.543, 7.053], [0.01, 6.523, 7.103], [-3.04, 6.525, 7.126], [3.025, 4.642, 7.404], [-3.037, 4.62, 7.448], [0.014, 4.601, 7.433], [1.488, 8.87, 8.064], [-1.545, 8.849, 8.082], [0.043, 2.731, 8.096], [1.545, 4.806, 8.791], [-0.033, 10.929, 8.85], [-1.513, 4.76, 8.91], [-0.033, 9.072, 9.409], [1.526, 2.761, 9.469], [-1.476, 2.919, 9.655], [3.155, 7.138, 9.761], [-0.064, 7.156, 9.83], [1.563, 6.267, 9.914], [-3.048, 7.006, 9.96], [-1.512, 6.054, 10.275], [-0.015, 12.166, 10.317], [1.467, 9.196, 10.662], [0.098, 3.237, 10.694], [-1.57, 9.215, 10.748], [1.471, 6.099, 11.744], [-1.251, 5.872, 12.098], [0.308, 8.08, 12.284], [1.416, 4.001, 12.369], [-0.192, 11.429, 12.568], [-2.248, 5.423, 14.03], [2.51, 8.584, 14.443], [-1.939, 8.388, 14.566], [0.322, 8.449, 16.57], [0.324, 11.517, 16.54], [0.213, 2.317, 16.458], [0.196, 5.375, 16.292], [-1.924, 5.382, 18.582], [-2.076, 8.445, 18.531], [2.475, 5.393, 18.554], [2.605, 8.454, 18.54], [0.291, 8.41, 20.517], [0.319, 11.504, 20.62], [0.211, 2.327, 20.658], [0.244, 5.368, 20.804]]}}, {"contact_face": "(110)", "contact_strains_percent": [-0.5, -5.4], "area_angstrom2": 74.5, "formula": "Ga64La18O105Se16", "electron_barrier_eV": -0.09, "hole_barrier_eV": 4.27, "interface_energy_J_per_m2": -1.76, "rough_electron_barriers_at_the_semiconductors_upper_and_lower_faces_from_the_field_in_its_middle_eV": [0.0, -0.17], "k_mesh": [4, 2, 1], "largest_force_eV_per_angstrom": 0.096, "relaxation_settled": true, "thickest_mixed_layer_angstrom": 1.1, "contact_atoms": 34, "contact_atoms_over_3.6_angstrom_from_the_semiconductors": 20, "structure_from_the_learned_potential": {"lattice_angstrom": [[-6.077, 0.0, 0.0], [0.0, -12.256, 0.0], [-1.334, -1.587, 38.926]], "species": ["La", "Se", "Se", "Se", "La", "O", "Se", "La", "La", "La", "La", "O", "O", "O", "O", "O", "O", "O", "O", "Ga", "Ga", "Ga", "Ga", "O", "O", "O", "Ga", "O", "Ga", "Ga", "Ga", "O", "O", "O", "O", "O", "O", "O", "O", "Ga", "Ga", "Ga", "Ga", "O", "O", "O", "O", "Ga", "Ga", "Ga", "Ga", "O", "O", "O", "O", "O", "O", "O", "O", "Ga", "Ga", "Ga", "Ga", "O", "O", "O", "O", "Ga", "Ga", "Ga", "Ga", "O", "O", "O", "O", "O", "O", "O", "O", "Ga", "Ga", "Ga", "Ga", "O", "O", "O", "O", "Ga", "Ga", "Ga", "Ga", "O", "O", "O", "O", "O", "O", "O", "O", "Ga", "Ga", "Ga", "Ga", "O", "O", "O", "O", "Ga", "Ga", "Ga", "Ga", "O", "O", "O", "O", "O", "O", "O", "O", "Ga", "Ga", "Ga", "Ga", "O", "O", "O", "O", "Ga", "Ga", "Ga", "Ga", "O", "O", "O", "O", "O", "O", "O", "O", "Ga", "Ga", "Ga", "Ga", "O", "O", "O", "O", "Ga", "Ga", "Ga", "Ga", "O", "O", "O", "O", "O", "O", "O", "O", "Ga", "Ga", "Ga", "Ga", "O", "O", "O", "O", "Ga", "Ga", "Ga", "Ga", "O", "O", "O", "O", "O", "O", "O", "O", "La", "La", "La", "La", "Se", "Se", "Se", "La", "La", "Se", "Se", "Se", "La", "La", "La", "Se", "Se", "Se", "La", "La", "La", "Se", "Se", "Se"], "cartesian_positions_angstrom": [[-3.759, -0.462, -15.618], [-0.654, -0.357, -15.417], [-0.481, -4.306, -14.949], [-0.631, -8.598, -15.13], [-3.732, -8.358, -14.093], [-3.262, -6.304, -13.585], [-3.359, -11.232, -13.343], [-1.182, -6.567, -12.536], [-1.319, -1.477, -12.661], [-0.257, -10.504, -12.383], [-4.306, -4.55, -12.391], [-5.009, -8.543, -12.087], [-1.816, -8.63, -11.955], [-2.937, -2.734, -11.898], [-5.854, -2.745, -11.834], [-4.922, -12.003, -10.835], [-2.865, -5.872, -10.794], [-5.919, -5.844, -10.794], [-1.613, -12.161, -10.84], [-4.725, -8.841, -10.262], [-1.786, -8.884, -10.09], [-5.948, -2.848, -9.998], [-2.918, -2.808, -10.026], [-0.21, -9.86, -10.016], [-3.267, -9.922, -9.932], [-4.418, -3.855, -9.844], [-3.292, -11.851, -9.831], [-1.416, -3.767, -9.707], [-1.471, -5.64, -9.447], [-0.134, -11.842, -9.457], [-4.476, -5.742, -9.45], [-3.109, -1.369, -8.934], [-4.562, -7.581, -8.922], [-1.532, -7.534, -8.876], [-0.024, -1.465, -8.818], [-4.608, -11.64, -8.162], [-1.521, -11.644, -8.126], [-6.054, -5.526, -8.105], [-3.027, -5.533, -8.084], [-4.583, -1.227, -7.408], [-1.543, -1.228, -7.39], [0.015, -7.418, -7.398], [-3.008, -7.415, -7.371], [-4.579, -3.174, -7.179], [-6.059, -9.322, -7.212], [-3.009, -9.32, -7.19], [-1.556, -3.159, -7.112], [-4.534, -10.313, -6.84], [-1.495, -10.318, -6.813], [-0.026, -4.151, -6.792], [-3.069, -4.157, -6.78], [-4.542, -7.074, -6.287], [-3.064, -0.91, -6.279], [-1.493, -7.056, -6.273], [-0.015, -0.906, -6.262], [-4.553, -10.751, -5.066], [-3.046, -4.66, -5.04], [-1.516, -10.763, -5.051], [-0.002, -4.65, -5.048], [-4.557, -7.505, -4.484], [-3.038, -1.377, -4.484], [-1.519, -7.505, -4.484], [0.0, -1.377, -4.484], [-4.557, -2.371, -4.196], [-3.038, -8.498, -4.196], [-1.519, -2.371, -4.196], [0.0, -8.498, -4.196], [-4.557, -4.28, -3.866], [-3.038, -10.408, -3.866], [-1.519, -4.28, -3.866], [0.0, -10.408, -3.866], [-4.557, -6.171, -3.178], [-3.038, -0.043, -3.178], [-1.519, -6.171, -3.178], [0.0, -0.043, -3.178], [-4.557, -10.242, -2.462], [-3.038, -4.115, -2.462], [-1.519, -10.242, -2.462], [0.0, -4.115, -2.462], [-4.557, -12.133, -1.775], [-3.038, -6.005, -1.775], [-1.519, -12.133, -1.775], [0.0, -6.005, -1.775], [-4.557, -1.787, -1.445], [-3.038, -7.915, -1.445], [-1.519, -1.787, -1.445], [0.0, -7.915, -1.445], [-4.557, -8.908, -1.156], [-3.038, -2.78, -1.156], [-1.519, -8.908, -1.156], [0.0, -2.78, -1.156], [-4.557, -5.652, -0.616], [-3.038, -11.78, -0.616], [-1.519, -5.652, -0.616], [0.0, -11.78, -0.616], [-4.557, -9.376, 0.616], [-3.038, -3.248, 0.616], [-1.519, -9.376, 0.616], [0.0, -3.248, 0.616], [-4.557, -6.119, 1.156], [-3.038, -12.247, 1.156], [-1.519, -6.119, 1.156], [0.0, -12.247, 1.156], [-4.557, -0.985, 1.445], [-3.038, -7.113, 1.445], [-1.519, -0.985, 1.445], [0.0, -7.113, 1.445], [-4.557, -2.894, 1.775], [-3.038, -9.022, 1.775], [-1.519, -2.894, 1.775], [0.0, -9.022, 1.775], [-4.557, -4.785, 2.462], [-3.038, -10.913, 2.462], [-1.519, -4.785, 2.462], [0.0, -10.913, 2.462], [-4.557, -8.857, 3.178], [-3.038, -2.729, 3.178], [-1.519, -8.857, 3.178], [0.0, -2.729, 3.178], [-4.557, -10.747, 3.866], [-3.038, -4.619, 3.866], [-1.519, -10.747, 3.866], [0.0, -4.619, 3.866], [-4.557, -0.401, 4.196], [-3.038, -6.529, 4.196], [-1.519, -0.401, 4.196], [0.0, -6.529, 4.196], [-4.557, -7.522, 4.484], [-3.038, -1.394, 4.484], [-1.519, -7.522, 4.484], [0.0, -1.394, 4.484], [-4.554, -4.263, 5.057], [-3.04, -10.382, 5.048], [-1.512, -4.26, 5.04], [-0.006, -10.388, 5.046], [-4.539, -7.989, 6.274], [-3.06, -1.877, 6.26], [-1.495, -7.996, 6.256], [-0.022, -1.866, 6.26], [-1.49, -4.725, 6.8], [-0.024, -10.856, 6.81], [-3.063, -10.839, 6.817], [-4.528, -4.717, 6.832], [-4.577, -11.868, 7.091], [-3.01, -5.739, 7.113], [-6.047, -5.725, 7.173], [-1.549, -11.853, 7.171], [-1.548, -1.533, 7.381], [-4.577, -1.528, 7.38], [-3.015, -7.661, 7.382], [-6.051, -7.651, 7.393], [-1.53, -3.38, 8.1], [-6.063, -9.502, 8.114], [-3.007, -9.497, 8.139], [-4.598, -3.367, 8.151], [-1.511, -7.471, 8.802], [-6.085, -1.338, 8.831], [-3.04, -1.372, 8.866], [-4.563, -7.486, 8.947], [-0.095, -3.156, 9.522], [-1.419, -9.288, 9.525], [-3.121, -3.193, 9.646], [-4.499, -9.334, 9.648], [-4.41, -11.234, 9.69], [-3.228, -5.09, 9.722], [-0.169, -5.073, 9.884], [-1.349, -11.233, 9.881], [-1.725, -6.085, 9.944], [-2.904, -12.201, 10.006], [-5.872, 0.0, 10.039], [-4.721, -6.06, 10.118], [-1.586, -3.07, 10.798], [-2.897, -9.108, 10.839], [-6.022, -9.202, 10.844], [-4.671, -2.891, 10.886], [-1.815, -6.408, 11.745], [-2.776, -0.154, 11.826], [-5.758, -0.222, 11.866], [-4.89, -6.161, 11.96], [-1.131, -10.772, 12.358], [-0.601, -4.585, 12.408], [-3.432, -7.699, 12.671], [-4.147, -1.561, 12.746], [-1.365, -2.257, 14.294], [-2.981, -10.061, 14.553], [-1.892, -6.151, 14.938], [-1.866, -3.797, 16.58], [-1.994, -8.462, 16.635], [-4.903, -4.04, 16.972], [-5.052, -8.127, 17.001], [-5.136, 0.13, 17.092], [-4.977, -6.125, 19.066], [-5.022, -10.174, 19.081], [-4.979, -1.895, 18.962], [-1.947, -2.052, 19.298], [-1.941, -6.141, 19.198], [-1.985, -9.968, 19.408], [-1.954, -7.998, 21.767], [-1.989, -12.118, 21.392], [-1.955, -4.164, 21.492], [-4.972, -4.106, 21.259], [-4.995, -8.107, 21.462], [-5.023, -12.13, 21.432]]}, "structure_relaxed_in_r2scan": {"lattice_angstrom": [[-6.077, 0.0, 0.0], [0.0, -12.256, 0.0], [-1.345, -1.638, 38.778]], "species": ["La", "Se", "Se", "Se", "La", "O", "Se", "La", "La", "La", "La", "O", "O", "O", "O", "O", "O", "O", "O", "Ga", "Ga", "Ga", "Ga", "O", "O", "O", "Ga", "O", "Ga", "Ga", "Ga", "O", "O", "O", "O", "O", "O", "O", "O", "Ga", "Ga", "Ga", "Ga", "O", "O", "O", "O", "Ga", "Ga", "Ga", "Ga", "O", "O", "O", "O", "O", "O", "O", "O", "Ga", "Ga", "Ga", "Ga", "O", "O", "O", "O", "Ga", "Ga", "Ga", "Ga", "O", "O", "O", "O", "O", "O", "O", "O", "Ga", "Ga", "Ga", "Ga", "O", "O", "O", "O", "Ga", "Ga", "Ga", "Ga", "O", "O", "O", "O", "O", "O", "O", "O", "Ga", "Ga", "Ga", "Ga", "O", "O", "O", "O", "Ga", "Ga", "Ga", "Ga", "O", "O", "O", "O", "O", "O", "O", "O", "Ga", "Ga", "Ga", "Ga", "O", "O", "O", "O", "Ga", "Ga", "Ga", "Ga", "O", "O", "O", "O", "O", "O", "O", "O", "Ga", "Ga", "Ga", "Ga", "O", "O", "O", "O", "Ga", "Ga", "Ga", "Ga", "O", "O", "O", "O", "O", "O", "O", "O", "Ga", "Ga", "Ga", "Ga", "O", "O", "O", "O", "Ga", "Ga", "Ga", "Ga", "O", "O", "O", "O", "O", "O", "O", "O", "La", "La", "La", "La", "Se", "Se", "Se", "La", "La", "Se", "Se", "Se", "La", "La", "La", "Se", "Se", "Se", "La", "La", "La", "Se", "Se", "Se"], "cartesian_positions_angstrom": [[-3.666, -0.359, -15.67], [-0.554, -0.257, -15.27], [-0.47, -4.303, -14.778], [-0.676, -8.508, -15.076], [-3.778, -8.328, -14.294], [-3.322, -6.328, -13.535], [-3.318, -11.11, -13.302], [-1.223, -6.581, -12.588], [-1.369, -1.521, -12.73], [-0.245, -10.465, -12.477], [-4.366, -4.529, -12.451], [-5.001, -8.523, -12.11], [-1.76, -8.621, -11.886], [-2.979, -2.786, -11.872], [-5.88, -2.711, -11.792], [-4.889, -12.046, -10.802], [-2.909, -5.871, -10.74], [-5.973, -5.837, -10.759], [-1.59, -12.17, -10.803], [-4.689, -8.844, -10.315], [-1.738, -8.917, -10.07], [-5.982, -2.84, -9.988], [-2.959, -2.829, -10.024], [-0.16, -9.878, -9.99], [-3.246, -9.917, -9.875], [-4.461, -3.852, -9.784], [-3.267, -11.852, -9.885], [-1.445, -3.76, -9.649], [-1.46, -5.645, -9.476], [-0.128, -11.836, -9.484], [-4.466, -5.753, -9.492], [-3.096, -1.382, -8.904], [-4.567, -7.59, -8.915], [-1.531, -7.548, -8.841], [-0.029, -1.468, -8.777], [-4.61, -11.643, -8.128], [-1.495, -11.641, -8.098], [-6.061, -5.534, -8.078], [-3.034, -5.539, -8.059], [-4.58, -1.215, -7.42], [-1.543, -1.225, -7.409], [0.013, -7.412, -7.417], [-3.013, -7.41, -7.391], [-4.577, -3.162, -7.107], [-6.06, -9.31, -7.147], [-3.009, -9.311, -7.12], [-1.553, -3.152, -7.042], [-4.534, -10.313, -6.846], [-1.494, -10.318, -6.811], [-0.025, -4.155, -6.799], [-3.067, -4.165, -6.787], [-4.546, -7.076, -6.272], [-3.058, -0.904, -6.263], [-1.498, -7.056, -6.256], [-0.014, -0.904, -6.242], [-4.554, -10.737, -5.043], [-3.045, -4.646, -5.019], [-1.516, -10.751, -5.026], [-0.001, -4.636, -5.027], [-4.557, -7.505, -4.484], [-3.038, -1.377, -4.484], [-1.519, -7.505, -4.484], [0.0, -1.377, -4.484], [-4.557, -2.371, -4.196], [-3.038, -8.498, -4.196], [-1.519, -2.371, -4.196], [0.0, -8.498, -4.196], [-4.557, -4.28, -3.866], [-3.038, -10.408, -3.866], [-1.519, -4.28, -3.866], [0.0, -10.408, -3.866], [-4.557, -6.171, -3.178], [-3.038, -0.043, -3.178], [-1.519, -6.171, -3.178], [0.0, -0.043, -3.178], [-4.557, -10.242, -2.462], [-3.038, -4.115, -2.462], [-1.519, -10.242, -2.462], [0.0, -4.115, -2.462], [-4.557, -12.133, -1.775], [-3.038, -6.005, -1.775], [-1.519, -12.133, -1.775], [0.0, -6.005, -1.775], [-4.557, -1.787, -1.445], [-3.038, -7.915, -1.445], [-1.519, -1.787, -1.445], [0.0, -7.915, -1.445], [-4.557, -8.908, -1.156], [-3.038, -2.78, -1.156], [-1.519, -8.908, -1.156], [0.0, -2.78, -1.156], [-4.557, -5.652, -0.616], [-3.038, -11.78, -0.616], [-1.519, -5.652, -0.616], [0.0, -11.78, -0.616], [-4.557, -9.376, 0.616], [-3.038, -3.248, 0.616], [-1.519, -9.376, 0.616], [0.0, -3.248, 0.616], [-4.557, -6.119, 1.156], [-3.038, -12.247, 1.156], [-1.519, -6.119, 1.156], [0.0, -12.247, 1.156], [-4.557, -0.985, 1.445], [-3.038, -7.113, 1.445], [-1.519, -0.985, 1.445], [0.0, -7.113, 1.445], [-4.557, -2.894, 1.775], [-3.038, -9.022, 1.775], [-1.519, -2.894, 1.775], [0.0, -9.022, 1.775], [-4.557, -4.785, 2.462], [-3.038, -10.913, 2.462], [-1.519, -4.785, 2.462], [0.0, -10.913, 2.462], [-4.557, -8.857, 3.178], [-3.038, -2.729, 3.178], [-1.519, -8.857, 3.178], [0.0, -2.729, 3.178], [-4.557, -10.747, 3.866], [-3.038, -4.619, 3.866], [-1.519, -10.747, 3.866], [0.0, -4.619, 3.866], [-4.557, -0.401, 4.196], [-3.038, -6.529, 4.196], [-1.519, -0.401, 4.196], [0.0, -6.529, 4.196], [-4.557, -7.522, 4.484], [-3.038, -1.394, 4.484], [-1.519, -7.522, 4.484], [0.0, -1.394, 4.484], [-4.555, -4.281, 5.043], [-3.041, -10.402, 5.035], [-1.513, -4.276, 5.023], [-0.006, -10.407, 5.031], [-4.542, -7.998, 6.261], [-3.059, -1.879, 6.249], [-1.5, -8.004, 6.241], [-0.017, -1.863, 6.247], [-1.49, -4.733, 6.802], [-0.026, -10.866, 6.817], [-3.064, -10.85, 6.825], [-4.53, -4.725, 6.841], [-4.578, -11.88, 7.058], [-3.012, -5.753, 7.07], [-6.048, -5.744, 7.123], [-1.55, -11.871, 7.13], [-1.545, -1.55, 7.394], [-4.574, -1.541, 7.395], [-3.02, -7.677, 7.394], [-6.055, -7.671, 7.404], [-1.513, -3.385, 8.075], [-6.083, -9.512, 8.099], [-3.007, -9.507, 8.126], [-4.602, -3.37, 8.135], [-1.516, -7.473, 8.78], [-6.087, -1.339, 8.822], [-3.043, -1.378, 8.851], [-4.569, -7.496, 8.925], [-0.086, -3.162, 9.547], [-1.44, -9.294, 9.542], [-3.131, -3.192, 9.685], [-4.503, -9.336, 9.692], [-4.429, -11.238, 9.67], [-3.23, -5.091, 9.679], [-0.146, -5.086, 9.844], [-1.381, -11.246, 9.865], [-1.713, -6.066, 9.914], [-2.934, -12.214, 10.017], [-5.898, 0.009, 10.038], [-4.706, -6.071, 10.122], [-1.578, -3.093, 10.771], [-2.918, -9.104, 10.83], [-6.05, -9.212, 10.826], [-4.664, -2.884, 10.873], [-1.83, -6.416, 11.69], [-2.806, -0.181, 11.822], [-5.763, -0.214, 11.852], [-4.887, -6.169, 11.947], [-1.166, -10.797, 12.394], [-0.62, -4.635, 12.455], [-3.408, -7.66, 12.761], [-4.189, -1.539, 12.857], [-1.352, -2.254, 14.214], [-2.917, -10.031, 14.556], [-1.858, -6.106, 14.855], [-1.822, -3.788, 16.658], [-2.006, -8.342, 16.766], [-4.86, -4.026, 16.903], [-5.064, -8.122, 16.896], [-5.139, 0.082, 17.063], [-4.976, -6.12, 19.064], [-5.034, -10.173, 19.046], [-4.933, -1.916, 19.008], [-1.913, -2.051, 19.155], [-1.94, -6.104, 19.021], [-2.0, -9.956, 19.315], [-1.961, -7.949, 21.601], [-1.953, -12.18, 21.303], [-1.946, -4.085, 21.402], [-4.98, -4.174, 21.226], [-5.008, -8.118, 21.473], [-4.985, -12.048, 21.334]]}}, {"contact_face": "(100)", "contact_strains_percent": [6.4, -6.1], "area_angstrom2": 55.9, "formula": "Ga48La15O78Se14", "electron_barrier_eV": 0.69, "hole_barrier_eV": 3.49, "interface_energy_J_per_m2": -1.86, "rough_electron_barriers_at_the_semiconductors_upper_and_lower_faces_from_the_field_in_its_middle_eV": [-0.68, 2.07], "k_mesh": [4, 4, 1], "largest_force_eV_per_angstrom": 0.054, "relaxation_settled": true, "thickest_mixed_layer_angstrom": 2.4, "contact_atoms": 29, "contact_atoms_over_3.6_angstrom_from_the_semiconductors": 16, "structure_from_the_learned_potential": {"lattice_angstrom": [[-1.519, 6.128, 0.0], [-9.115, 0.0, 0.0], [3.117, 2.763, 40.506]], "species": ["O", "Se", "Se", "La", "La", "La", "O", "O", "O", "O", "O", "O", "Ga", "Ga", "Ga", "O", "O", "O", "Ga", "Ga", "Ga", "O", "O", "O", "O", "O", "O", "Ga", "Ga", "Ga", "O", "O", "O", "Ga", "Ga", "Ga", "O", "O", "O", "O", "O", "O", "Ga", "Ga", "Ga", "O", "O", "O", "Ga", "Ga", "Ga", "O", "O", "O", "O", "O", "O", "Ga", "Ga", "Ga", "O", "O", "O", "Ga", "Ga", "Ga", "O", "O", "O", "O", "O", "O", "Ga", "Ga", "Ga", "O", "O", "O", "Ga", "Ga", "Ga", "O", "O", "O", "O", "O", "O", "Ga", "Ga", "Ga", "O", "O", "O", "Ga", "Ga", "Ga", "O", "O", "O", "O", "O", "O", "Ga", "Ga", "Ga", "O", "O", "O", "Ga", "Ga", "Ga", "O", "O", "O", "O", "O", "O", "Ga", "Ga", "Ga", "O", "O", "O", "Ga", "Ga", "Ga", "O", "O", "O", "O", "O", "La", "La", "La", "Se", "Se", "Se", "La", "La", "La", "Se", "Se", "Se", "La", "La", "La", "Se", "Se", "Se", "La", "La", "La", "Se", "Se", "Se"], "cartesian_positions_angstrom": [[-7.122, 3.772, -14.71], [-3.145, 1.78, -14.228], [-8.356, 0.222, -14.26], [-9.132, 3.349, -13.465], [-3.436, 5.2, -12.63], [-5.899, 1.508, -12.248], [-7.592, 3.242, -11.943], [-1.578, 3.944, -11.91], [-4.683, 3.567, -11.823], [-7.443, 0.272, -10.773], [-4.556, 0.28, -10.758], [-1.53, 0.122, -10.732], [-1.518, 3.366, -10.164], [-7.628, 3.292, -10.103], [-4.54, 3.348, -10.005], [-9.163, 2.33, -9.833], [-6.065, 2.337, -9.817], [-3.008, 2.384, -9.792], [-9.033, 0.418, -9.682], [-3.039, 0.485, -9.54], [-6.053, 0.383, -9.438], [-1.486, 4.727, -8.884], [-7.58, 4.646, -8.848], [-4.574, 4.73, -8.812], [-1.544, 0.615, -8.11], [-7.576, 0.6, -8.096], [-4.565, 0.61, -8.082], [-3.034, 4.904, -7.413], [-9.129, 4.853, -7.41], [-6.067, 4.854, -7.38], [-9.114, 2.946, -7.107], [-6.074, 2.941, -7.104], [-3.043, 2.976, -7.1], [-1.527, 1.95, -6.82], [-7.599, 1.94, -6.801], [-4.549, 1.958, -6.786], [-1.518, 5.222, -6.261], [-7.599, 5.206, -6.265], [-4.558, 5.227, -6.248], [-7.595, 1.483, -5.027], [-4.557, 1.48, -5.022], [-1.52, 1.494, -5.036], [-1.519, 4.751, -4.484], [-7.596, 4.751, -4.484], [-4.557, 4.751, -4.484], [-9.115, 3.757, -4.196], [-6.076, 3.757, -4.196], [-3.038, 3.757, -4.196], [-9.115, 1.848, -3.866], [-6.076, 1.848, -3.866], [-3.038, 1.848, -3.866], [-1.519, 6.085, -3.178], [-7.596, 6.085, -3.178], [-4.557, 6.085, -3.178], [-7.596, 2.013, -2.462], [-4.557, 2.013, -2.462], [-1.519, 2.013, -2.462], [-7.596, 0.123, -1.775], [-4.557, 0.123, -1.775], [-1.519, 0.123, -1.775], [-9.115, 4.341, -1.445], [-6.076, 4.341, -1.445], [-3.038, 4.341, -1.445], [-7.596, 3.348, -1.156], [-4.557, 3.348, -1.156], [-1.519, 3.348, -1.156], [-9.115, 0.476, -0.616], [-6.076, 0.476, -0.616], [-3.038, 0.476, -0.616], [-7.596, 2.88, 0.616], [-4.557, 2.88, 0.616], [-1.519, 2.88, 0.616], [-9.115, 0.008, 1.156], [-6.076, 0.008, 1.156], [-3.038, 0.008, 1.156], [-9.115, 5.143, 1.445], [-6.076, 5.143, 1.445], [-3.038, 5.143, 1.445], [-9.115, 3.233, 1.775], [-6.076, 3.233, 1.775], [-3.038, 3.233, 1.775], [-9.115, 1.343, 2.462], [-6.076, 1.343, 2.462], [-3.038, 1.343, 2.462], [-7.596, 3.399, 3.178], [-4.557, 3.399, 3.178], [-1.519, 3.399, 3.178], [-7.596, 1.509, 3.866], [-4.557, 1.509, 3.866], [-1.519, 1.509, 3.866], [-9.115, 5.727, 4.196], [-6.076, 5.727, 4.196], [-3.038, 5.727, 4.196], [-7.596, 4.734, 4.484], [-4.557, 4.734, 4.484], [-1.519, 4.734, 4.484], [-9.11, 1.887, 5.042], [-6.079, 1.878, 5.08], [-3.037, 1.868, 5.049], [-7.578, 4.319, 6.329], [-4.588, 4.293, 6.297], [-1.515, 4.27, 6.252], [-9.118, 1.38, 6.768], [-3.017, 1.362, 6.783], [-6.071, 1.426, 6.837], [-1.499, 0.379, 7.14], [-7.591, 0.435, 7.205], [-4.557, 0.452, 7.229], [-9.144, 4.641, 7.373], [-3.029, 4.601, 7.368], [-6.066, 4.671, 7.49], [-2.998, 2.742, 8.049], [-9.143, 2.742, 8.07], [-6.086, 2.731, 8.278], [-1.472, 4.748, 8.812], [-4.591, 4.761, 8.903], [-7.527, 4.791, 9.018], [-7.763, 2.888, 9.374], [-4.347, 2.87, 9.387], [-1.464, 2.908, 9.664], [-1.614, 0.986, 9.823], [-7.625, 1.053, 9.922], [-4.56, 1.08, 9.968], [-1.59, 6.134, 9.994], [-6.086, 0.069, 10.241], [-4.604, 6.096, 10.257], [-3.011, 3.257, 10.696], [-9.024, 3.051, 10.802], [-1.618, 5.773, 11.769], [-4.81, 5.267, 11.858], [-6.252, 0.204, 12.045], [-8.216, 1.527, 12.641], [-2.831, 4.164, 12.807], [-6.265, 5.834, 13.581], [-5.532, 2.769, 14.089], [-1.891, 1.038, 14.145], [-9.08, 4.526, 14.284], [-5.526, 2.787, 17.016], [-1.947, 0.77, 16.988], [-9.066, 4.799, 17.066], [-2.755, 3.824, 17.164], [-8.275, 1.723, 17.218], [-6.262, 5.858, 17.064], [-6.268, 5.856, 20.176], [-2.732, 3.814, 20.2], [-8.299, 1.738, 20.249], [-1.971, 0.749, 20.191], [-9.05, 4.805, 20.261], [-5.515, 2.787, 20.209], [-5.498, 2.82, 23.445], [-1.968, 0.732, 23.923], [-9.066, 4.796, 23.535], [-2.725, 3.801, 23.19], [-8.264, 1.726, 23.284], [-6.284, 5.869, 23.222]]}, "structure_relaxed_in_r2scan": {"lattice_angstrom": [[-1.519, 6.128, 0.0], [-9.115, 0.0, 0.0], [3.121, 2.84, 40.361]], "species": ["O", "Se", "Se", "La", "La", "La", "O", "O", "O", "O", "O", "O", "Ga", "Ga", "Ga", "O", "O", "O", "Ga", "Ga", "Ga", "O", "O", "O", "O", "O", "O", "Ga", "Ga", "Ga", "O", "O", "O", "Ga", "Ga", "Ga", "O", "O", "O", "O", "O", "O", "Ga", "Ga", "Ga", "O", "O", "O", "Ga", "Ga", "Ga", "O", "O", "O", "O", "O", "O", "Ga", "Ga", "Ga", "O", "O", "O", "Ga", "Ga", "Ga", "O", "O", "O", "O", "O", "O", "Ga", "Ga", "Ga", "O", "O", "O", "Ga", "Ga", "Ga", "O", "O", "O", "O", "O", "O", "Ga", "Ga", "Ga", "O", "O", "O", "Ga", "Ga", "Ga", "O", "O", "O", "O", "O", "O", "Ga", "Ga", "Ga", "O", "O", "O", "Ga", "Ga", "Ga", "O", "O", "O", "O", "O", "O", "Ga", "Ga", "Ga", "O", "O", "O", "Ga", "Ga", "Ga", "O", "O", "O", "O", "O", "La", "La", "La", "Se", "Se", "Se", "La", "La", "La", "Se", "Se", "Se", "La", "La", "La", "Se", "Se", "Se", "La", "La", "La", "Se", "Se", "Se"], "cartesian_positions_angstrom": [[-7.091, 3.634, -14.687], [-3.063, 1.752, -14.166], [-8.326, 0.169, -14.222], [-9.143, 3.292, -13.505], [-3.378, 5.198, -12.657], [-5.907, 1.547, -12.28], [-7.613, 3.203, -11.928], [-1.554, 3.936, -11.887], [-4.688, 3.603, -11.816], [-7.449, 0.275, -10.741], [-4.575, 0.308, -10.736], [-1.533, 0.123, -10.715], [-1.517, 3.366, -10.153], [-7.634, 3.301, -10.101], [-4.543, 3.361, -10.011], [-9.164, 2.341, -9.782], [-6.068, 2.359, -9.8], [-3.013, 2.398, -9.764], [-9.035, 0.426, -9.69], [-3.047, 0.495, -9.557], [-6.055, 0.404, -9.441], [-1.49, 4.733, -8.857], [-7.583, 4.656, -8.828], [-4.575, 4.736, -8.798], [-1.551, 0.626, -8.095], [-7.569, 0.611, -8.073], [-4.57, 0.623, -8.066], [-3.033, 4.922, -7.424], [-9.128, 4.872, -7.416], [-6.068, 4.873, -7.39], [-9.115, 2.966, -7.061], [-6.075, 2.962, -7.065], [-3.042, 2.996, -7.062], [-1.528, 1.965, -6.823], [-7.599, 1.957, -6.801], [-4.549, 1.975, -6.789], [-1.519, 5.232, -6.247], [-7.598, 5.213, -6.249], [-4.558, 5.234, -6.236], [-7.594, 1.5, -5.012], [-4.557, 1.499, -5.01], [-1.521, 1.51, -5.021], [-1.519, 4.751, -4.484], [-7.596, 4.751, -4.484], [-4.557, 4.751, -4.484], [-9.115, 3.757, -4.196], [-6.076, 3.757, -4.196], [-3.038, 3.757, -4.196], [-9.115, 1.848, -3.866], [-6.076, 1.848, -3.866], [-3.038, 1.848, -3.866], [-1.519, 6.085, -3.178], [-7.596, 6.085, -3.178], [-4.557, 6.085, -3.178], [-7.596, 2.013, -2.462], [-4.557, 2.013, -2.462], [-1.519, 2.013, -2.462], [-7.596, 0.123, -1.775], [-4.557, 0.123, -1.775], [-1.519, 0.123, -1.775], [-9.115, 4.341, -1.445], [-6.076, 4.341, -1.445], [-3.038, 4.341, -1.445], [-7.596, 3.348, -1.156], [-4.557, 3.348, -1.156], [-1.519, 3.348, -1.156], [-9.115, 0.476, -0.616], [-6.076, 0.476, -0.616], [-3.038, 0.476, -0.616], [-7.596, 2.88, 0.616], [-4.557, 2.88, 0.616], [-1.519, 2.88, 0.616], [-9.115, 0.008, 1.156], [-6.076, 0.008, 1.156], [-3.038, 0.008, 1.156], [-9.115, 5.143, 1.445], [-6.076, 5.143, 1.445], [-3.038, 5.143, 1.445], [-9.115, 3.233, 1.775], [-6.076, 3.233, 1.775], [-3.038, 3.233, 1.775], [-9.115, 1.343, 2.462], [-6.076, 1.343, 2.462], [-3.038, 1.343, 2.462], [-7.596, 3.399, 3.178], [-4.557, 3.399, 3.178], [-1.519, 3.399, 3.178], [-7.596, 1.509, 3.866], [-4.557, 1.509, 3.866], [-1.519, 1.509, 3.866], [-9.115, 5.727, 4.196], [-6.076, 5.727, 4.196], [-3.038, 5.727, 4.196], [-7.596, 4.734, 4.484], [-4.557, 4.734, 4.484], [-1.519, 4.734, 4.484], [-9.112, 1.872, 5.024], [-6.076, 1.861, 5.059], [-3.036, 1.851, 5.034], [-7.578, 4.309, 6.308], [-4.581, 4.29, 6.28], [-1.514, 4.265, 6.243], [-9.115, 1.383, 6.773], [-3.022, 1.36, 6.791], [-6.07, 1.422, 6.84], [-1.5, 0.374, 7.091], [-7.59, 0.416, 7.129], [-4.559, 0.426, 7.171], [-9.138, 4.63, 7.387], [-3.027, 4.597, 7.387], [-6.064, 4.65, 7.493], [-3.014, 2.738, 8.039], [-9.127, 2.741, 8.059], [-6.08, 2.737, 8.24], [-1.474, 4.746, 8.806], [-4.57, 4.762, 8.881], [-7.539, 4.786, 8.992], [-7.75, 2.875, 9.387], [-4.334, 2.873, 9.414], [-1.451, 2.903, 9.697], [-1.608, 0.983, 9.784], [-7.61, 1.027, 9.822], [-4.553, 1.068, 9.93], [-1.575, 6.147, 9.997], [-6.085, 0.07, 10.242], [-4.593, 6.097, 10.258], [-2.994, 3.253, 10.706], [-9.012, 3.007, 10.798], [-1.633, 5.784, 11.754], [-4.839, 5.246, 11.826], [-6.281, 0.223, 12.026], [-8.245, 1.491, 12.768], [-2.842, 4.177, 12.858], [-6.296, 5.816, 13.592], [-5.55, 2.776, 14.039], [-1.939, 1.035, 14.101], [-9.102, 4.524, 14.241], [-5.536, 2.806, 17.05], [-1.958, 0.804, 17.022], [-9.058, 4.778, 17.099], [-2.763, 3.856, 17.054], [-8.282, 1.703, 17.112], [-6.268, 5.878, 16.934], [-6.28, 5.83, 20.066], [-2.738, 3.807, 20.104], [-8.294, 1.784, 20.149], [-1.974, 0.745, 20.164], [-9.072, 4.836, 20.215], [-5.509, 2.777, 20.158], [-5.504, 2.839, 23.291], [-1.983, 0.717, 23.782], [-9.054, 4.774, 23.403], [-2.718, 3.803, 23.127], [-8.266, 1.713, 23.227], [-6.303, 5.895, 23.154]]}}], "notes_on_the_results": {"notes": ["in cell 1 one or more of the contact's atoms have at least four O neighbours, as in their oxide, which the mixed layer's thickness can miss; the barrier is that of this reacted interface", "in cells 1, 3 and 4 the two interfaces together hold much more O than the semiconductor's formula gives, as the search could add and remove atoms; a real contact with less O to draw on could have another barrier", "at electron barriers under 0.31 eV the Fermi level is inside r²SCAN's own conduction band, whose electrons may hold the barrier up", "in 1 of its 4 cells the two crystals have mixed, so the interface isn't abrupt: the barrier there is that of the mixed layer found, and not of the contact's own crystal and face, and the interface energy includes the heat of that reaction, as far as this thin cell and short search let it go", "the search could add or remove atoms at the chemical potentials given, as if from a reservoir, and the interface energy includes what that gained; had the two crystals been their only source, with pure elements left over, the same cells would give 0.15 J/m², or less if those elements reacted in turn", "the valence edge is the highest level on the k-mesh, without spin–orbit coupling, so the gap and the hole barrier may be a little over this method's converged values"]}, "run_times": ["structure search with the learned potential PET-MAD, 4 runs (151 to 210 atoms): 751 to 1,143 s each on 16 vCPUs (AMD EPYC).", "r²SCAN relaxation, 4 runs (151 to 210 atoms): 148 to 339 s each on 16 vCPUs (Intel Xeon).", "r²SCAN single point (210 atoms): 1,416 s on 16 vCPUs (Intel Xeon).", "r²SCAN single point, 3 runs (151 to 203 atoms): 151 to 207 s each on 16 vCPUs (Intel Xeon)."]}